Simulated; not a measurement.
{"formula": "Sn4As3", "space_group": "R-3m", "property": "relaxed structure and ground state", "method": {"name": "OFR2", "program": "VASP 6.6.1", "in_general": "The crystal is relaxed with density functional theory in VASP, a plane-wave PAW code, using OFR2, a meta-GGA functional that takes the density's Laplacian in place of the orbitals' kinetic energy, with spin. DFT starts from a learned potential's guess (PET-MAD or PET-OMat) where that lies near the starting structure, and from the starting structure too where the guess goes far. A few collinear magnetic orders are tried wherever a moment survives, and the relaxation keeps the starting symmetry unless such an order lowers it. All this is at 0 K, for perfectly ordered crystals, without zero-point energy, spin–orbit coupling, a Hubbard U or long-range dispersion forces. VASP gives the energies, forces and stresses, and our own optimiser moves the atoms and the cell, with the stress corrected for the finite cutoff. In our tests 14 of 17 magnets with up to four atoms gave a result, for 4 to 38 core-hours each, and most larger ones hadn't after three hours on 16 CPUs. Its stress missed its energy's slope by enough to move the volumes of elemental H, Mn and Fe by 4 to 5%, and its forces on Zr were noisy by up to 0.08 eV/Å. Two elements that it doesn't take here converged in it to energies that seem too low by over 0.1 eV per atom, and a compound could do the same.", "caveats": ["In our tests this functional took one or more elements, which it isn't run on, to energies that seem too low by over 0.1 eV per atom. A compound could do the same."]}, "values": {"volume_Å3_per_atom": 24.64, "density_g_per_cm3": 6.74, "formation_energy_eV_per_atom": -0.087, "band_gap_eV": 0.0, "magnetic_order": "none"}, "structure": {"cell": {"a": 4.079, "c": 35.912}, "sites": [["Sn", "6c", 0, 0, 0.1359], ["Sn", "6c", 0, 0, 0.2887], ["As", "3a", 0, 0, 0], ["As", "6c", 0, 0, 0.4296]], "relaxed_in": "OFR2", "starting_structure": "a calculated one from the Materials Project", "before_relaxation": {"space_group": "R-3m", "cell": {"a": 4.113, "c": 36.492}, "sites": [["Sn", "6c", 0, 0, 0.1352], ["Sn", "6c", 0, 0, 0.2891], ["As", "3a", 0, 0, 0], ["As", "6c", 0, 0, 0.43]]}}, "measured": ["Measured at an unlisted temperature: a = 4.083 Å and c = 36.002 Å (Philosophical Magazine, Serie 7 20, 913, 1935; COD 1010003). Cells that old were often given in kX units, and so may be 0.2% too short. The relaxed volume is 0.5% smaller. Only the cell is compared, since that entry's coordinates are uncertain."], "notes_on_the_results": {"notes": ["Relaxed Sn₄As₃: space group R-3m, 7 atoms in the primitive cell, 24.64 Å³ per atom, 6.74 g/cm³", "Neighbours: Sn1 has 3 As at 2.75 Å and 3 Sn at 3.23 Å. Sn2 has 6 As (3 at 2.85 and 3 at 3.00 Å) [SnAs₆ octahedron]. As1 has 6 Sn at 2.85 Å. As2 has 6 Sn (3 at 2.75 and 3 at 3.00 Å).", "Formation energy: −0.087 eV per atom, from grey Sn (space group Fd-3m) and grey As (space group R-3m).", "Magnetism: no moments survive from a start with parallel spins.", "Band gap (OFR2): none, so it is a metal. The density of states at the Fermi level, averaged over about 0.1 eV, is 0.25 per eV per atom."]}, "run_times": {"this_calculation": ["The learned potential PET-MAD, first guess at the structure, which DFT may not use (7 atoms): 8 s on 4 vCPUs (AMD EPYC).", "VASP, OFR2 single point (7 atoms, 49 k-points, spin-polarised, light settings): 2.6 min on 4 vCPUs (AMD EPYC).", "The learned potential PET-OMat, finite-difference Hessian to precondition DFT's relaxation, 2 runs (7 atoms): 12 s each on 4 vCPUs (AMD EPYC).", "VASP, OFR2 relaxation, 2 runs (7 atoms, 6 steps): 5.5 min (98 k-points) and 8.8 min (338 k-points) on 16 vCPUs (Intel Xeon).", "VASP, OFR2 single point with band energies (7 atoms, 338 k-points, bands at 88 k-points): 2.6 min on 16 vCPUs (AMD EPYC).", "Together these used 4.7 vCPU-hours."]}}